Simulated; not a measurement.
{"formula": "Ca2MgPt3Si4", "space_group": "P-4m2", "property": "Bader charges", "method": {"name": "r²SCAN, with Bader's analysis of the density", "program": "our DFT code", "known_error": "In our tests on over 100 crystals, our DFT code's and VASP's mean charges of an element differed by 0.01 e in the median, and by about 0.3 e at most, in perchlorates, where our DFT code's match a calculation with all the electrons."}, "notes": ["Sites are numbered by element in the order of the structure's list, and are given only where an element's atoms differ by 0.05 e or more.", "A Bader charge is not an oxidation state: in a salt it's usually smaller, and in an alloy it also counts how the atoms share the space.", "Our own script averages the atoms' charges, and gives any maximum of the density on a bond between two like atoms of a non-metal or metalloid to those atoms.", "Electrons between the atoms, as in an electride, count as an atom's unless the density has a maximum there.", "The values leave out spin–orbit coupling."], "values": {"mean_charges_e": {"Ca": 1.42, "Mg": 1.57, "Pt": -1.97, "Si": 0.38}, "charges_of_unlike_sites_e": {"Pt1": -1.62, "Pt2": -2.15, "Si1": 1.08, "Si2": 1.14, "Si3": -0.35}, "mean_basin_volumes_Å3": {"Ca": 13.2, "Mg": 5.7, "Pt": 27.2, "Si": 16.4}}, "structure": {"cell": {"a": 4.172, "c": 10.303}, "sites": [["Ca", "2g", 0, 0.5, 0.2557], ["Mg", "1a", 0, 0, 0], ["Pt", "1b", 0.5, 0.5, 0], ["Pt", "2g", 0, 0.5, 0.6199], ["Si", "1c", 0.5, 0.5, 0.5], ["Si", "1d", 0, 0, 0.5], ["Si", "2g", 0, 0.5, 0.8529]], "relaxed_in": "r²SCAN", "starting_structure": "a calculated one from the Alexandria database"}, "ground_state": {"method": "r²SCAN", "program": "our DFT code", "energy_above_hull_meV_per_atom": 41, "magnetic_order": "none"}, "run_times": {"this_property": ["Our DFT code, r²SCAN single point with Bader charges (10 atoms, 486 k-points): 31 s on 4 vCPUs (AMD EPYC)."]}}